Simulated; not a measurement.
{"formula": "Cs2ThUS6", "space_group": "Fm-3m", "property": "spin–orbit splittings at the band edges", "method": {"name": "r²SCAN with spin–orbit coupling", "program": "dft", "known_error": "In our tests on 11 semiconductors with no atom heavier than tellurium, r²SCAN's split-off energies were typically 5% under the measured ones (in Carrier and Wei, arXiv:cond-mat/0403409), while its gaps are usually too narrow, and its spin splittings have had only one test against measurement (Sakano et al., arXiv:1205.3005)."}, "notes": ["The bands, and so the gap, were made self-consistent with spin–orbit coupling, with no atom moved.", "The crystal has an inversion, which with time reversal keeps every level twofold, so no band's spins are split.", "The remaining notes are on the crystal's structure and ground state.", "With spin–orbit coupling a gap in r²SCAN+rVV10 is usually too narrow, so it needn't be nearer the real one than the gap without."], "caution": "The crystal's structure or ground state is in some doubt; see the notes after the results.", "values": {"r²SCAN_gap_without_the_coupling_eV": 0.74, "r²SCAN_gap_with_the_coupling_eV": 0.52, "valence_top_at": "Γ", "conduction_bottom_at": "L", "valence_split_off_energy_eV": 0.045, "valence_spin_splitting_meV": 0, "valence_spin_splitting_coefficient_α_eV_Å": 0, "conduction_spin_splitting_meV": 0, "conduction_spin_splitting_coefficient_α_eV_Å": 0}, "structure": {"cell": {"a": 10.601}, "sites": [["Cs", "8c", 0.25, 0.25, 0.25], ["Th", "4a", 0, 0, 0], ["U", "4b", 0.5, 0.5, 0.5], ["S", "24e", 0.2598, 0, 0]], "relaxed_in": "r²SCAN+rVV10", "starting_structure": "a calculated one from the Alexandria database"}, "ground_state": {"method": "r²SCAN+rVV10", "program": "dft", "energy_above_hull_meV_per_atom": 33, "magnetic_order": "none"}, "notes_on_the_results": {"notes": ["Without the coupling, the valence edge at Γ is a threefold level. With it, the edge there is fourfold, counting spins, and a twofold level lies 45 meV lower, which is the split-off energy.", "Without the coupling, the conduction edge isn't a threefold level that lies clear of the other bands, so it gets no split-off energy.", "The remaining notes are on the crystal's structure and ground state.", "At its size, the gap in r²SCAN+rVV10 is typically 20 to 40% too narrow, by our tests, and can be under half the real one."]}, "run_times": {"this_property": ["r²SCAN single point, 2 runs (10 atoms): 4 s (5×5×5 k-mesh) and 5 s (3×3×3 k-mesh) on 4 vCPUs.", "r²SCAN single point with band energies, 2 runs (10 atoms, 5×5×5 k-mesh): 6 s (bands at 2 k-points) and 10 s (bands at 32 k-points) on 4 vCPUs (Intel Xeon).", "r²SCAN+SOC single point with band energies (10 atoms, 4×4×4 k-mesh, with a search for the band edges over many further k-points): 8 s on 16 vCPUs (Intel Xeon).", "Together these used 3.8 vCPU-minutes."]}}